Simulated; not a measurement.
{"title": "Diffusion of Os through Ti₂AlN, by Al vacancies", "series": ["Guests in Ti₂AlN, on the Al site", "Os in conducting nitrides, on a metal's site"], "method": "Plane-wave PAW DFT in our DFT code, in a neutral periodic cell of the ideal crystal, of fixed size, at 0 K, with no zero-point energy or spin–orbit coupling. The learned potential PET-OMat-S 1.0 proposed starting structures, and gives none of the values. r²SCAN relaxed them with quicker settings: a 2×2×2 k-mesh, a smearing of 0.2 eV, coarser grids, larger cores for a host's late metals, and plane waves that fade out around 390 eV. r²SCAN's energies are single points at those structures, on a 6×6×5 mesh (interpolated from a coarser one) with that cutoff at 570 eV and a search for lower electronic and magnetic states, and are extrapolated from a smearing of 0.1 eV to none. PBEsol, RPBE and optB86b-vdW gave single points on the coarse mesh, with spin only where r²SCAN has moments and with those structures stretched to each one's own lattice, and take r²SCAN's correction for the mesh.", "search": "The potential found 10 forms and tried 46 paths between them. r²SCAN then made 11 relaxations, screened the saddles that could matter by single points, and made 3 climbing-image elastic bands, from bent starts. No saddle's vibrations were calculated. The search allows one vacancy, within 5.9 Å of the guest, and at most one host atom on a wrong site, so it leaves out clusters of vacancies. This is diffusion through the perfect lattice, while in a real film grain boundaries are often much faster.", "definitions": "The migration barrier is the highest saddle of the lowest path found on which the guest can travel without end, over the defect's lowest form. The pair has to travel as a whole, so the vacancy must also get round the guest, or leave it and come back. A binding energy is positive where the two attract. The activation energies are the highest saddle over the lone guest on its site, with and without the cost of making the vacancy, and hold at low temperature while few guests are paired. But where a vacancy costs less than the binding energy, most guests on these sites are paired in equilibrium, so the one with equilibrium vacancies counts from the pair, and equals the migration barrier. Clusters aren't allowed for. A guest that prefers another sort of site has to pay that difference too. A removed host atom joins its own pure element (hexagonal close-packed Ti; face-centred cubic Al; N₂ gas), so energies for different sites aren't for one equilibrium. A relaxation volume is by how much the defect would swell the crystal at a fixed shape (which the bulk modulus also assumes), and directions are on the conventional cell's three axes.", "known_errors": "Against measurements, the main method's activation energies with equilibrium vacancies, taken at a pure element's chemical potential or midway between the two and not at these records' narrower limits, were 51% off on average (2.25 eV, and at worst 101% too high, for Mo in MoSi₂) for 10 cases in TiC, ZrC, NbC, NiAl, MoSi₂, TiSi₂, CoSi₂ and TiN, and 9 were too high. That misses our mark for the values. The other functionals erred alike. The cell's size and the search's limits explain a part. The rest, which wasn't tested, is probably that real samples are off stoichiometry, and diffuse by clusters of defects or along boundaries. So diffusion in a real film may be many decades faster. The barrier wasn't checked apart from the other terms. In tests, a final mesh 1.6 times as dense moved 9 barriers by 0.01 eV on average (0.4% of their size, and 0.03 eV at most), and 21 vacancies' formation energies by 0.03 eV on average (1.4% of their size, and 0.13 eV at most). Cells of twice the size moved 14 barriers by 0.09 eV on average (3.0% of their size, and 0.39 eV at most), and 12 vacancies' formation energies by 0.07 eV on average (2.3% of their size, and 0.29 eV at most). VASP in our DFT code's place moved 7 barriers by 0.01 eV on average (0.3% of their size, and 0.02 eV at most), and 4 vacancies' formation energies by 0.01 eV on average (0.3% of their size, and 0.02 eV at most). The search can miss a lower path or form. Of 53 routes that a test searched again, twice as hard and with other potentials, 4 ended with a saddle or a resting form over 0.1 eV lower, and 2 with one that much higher, by up to 23% of the barrier. Binding energies are less sure in proportion. The denser mesh moved 7 of them by 0.03 eV on average (9% of their size, and 0.06 eV at most), and the larger cells moved 10 by 0.04 eV (10%, and 0.14 eV at most).", "host": {"name": "Ti₂AlN", "structure": "layered MAX phase", "space_group": "P6_3/mmc (194)", "r²SCAN lattice constants, Å": [2.977, 2.977, 13.621], "r²SCAN bulk modulus, GPa": 167, "supercell": "128 sites, at least 11.91 Å from their images", "formation energy, eV per atom": {"r²SCAN": -1.3, "PBEsol": -1.29, "RPBE": -1.07, "optB86b-vdW": -1.28}, "r²SCAN mean Bader charges, e": {"Ti": 1.36, "Al": -0.84, "N": -1.88}}, "values": {"migration barrier, eV": {"r²SCAN": 1.15, "PBEsol": 1.04, "RPBE": 0.96, "optB86b-vdW": 0.98}, "vacancy's formation energy, eV": {"against pure Al": {"r²SCAN": 3.28, "PBEsol": 3.17, "RPBE": 2.95, "optB86b-vdW": 3.13}}, "activation energy with equilibrium vacancies, eV": {"against pure Al": {"r²SCAN": 4.33, "PBEsol": 4.17, "RPBE": 3.86, "optB86b-vdW": 4.06}}, "binding energy of the lowest pair, eV": {"r²SCAN": 0.1, "PBEsol": 0.04, "RPBE": 0.05, "optB86b-vdW": 0.05}, "activation energy at a fixed concentration of vacancies, eV": {"r²SCAN": 1.05, "PBEsol": 1.0, "RPBE": 0.91, "optB86b-vdW": 0.93}, "r²SCAN binding energy of a pair 5.16 Å apart, eV": 0.03, "the path's highest hop that moves the guest": {"in which": "the guest moves 3.15 Å", "its top over the lowest pair, eV": {"r²SCAN": 1.15, "PBEsol": 1.04, "RPBE": 0.96, "optB86b-vdW": 0.98}}, "directions": "That barrier is for travel within the (0 0 1) plane or any equivalent. No way in all three dimensions was established. A vacancy that goes further than 5.9 Å from the guest wasn't tried, and might open more directions at that barrier.", "agreement": "r²SCAN, PBEsol, RPBE and optB86b-vdW put the migration barrier from 0.96 to 1.15 eV, a spread of 17% of r²SCAN's value."}, "rates": {"about": "Each is log₁₀ of a rate in s⁻¹, as ν exp(−E/kT) with that functional's energy. ν is 1.7 THz, the frequency in a sine-shaped well of the limiting hop's r²SCAN height, length and mass. That leaves out the entropy and the number of equivalent hops, which can add two or more decades, and an error of 0.1 eV is 0.75 decades at 400 °C.", "one pair's passages over the highest saddle": {"100 °C": {"r²SCAN": -3.3, "PBEsol": -1.8, "RPBE": -0.7, "optB86b-vdW": -0.9}, "400 °C": {"r²SCAN": 3.6, "PBEsol": 4.5, "RPBE": 5.0, "optB86b-vdW": 4.9}, "800 °C": {"r²SCAN": 6.8, "PBEsol": 7.4, "RPBE": 7.7, "optB86b-vdW": 7.7}}}, "the lowest form, in r²SCAN": {"form": "The guest is on a site of Al, 0.09 Å from its centre. Empty site: Al (3.1 Å from the guest).", "guest's nearest atoms' distances, Å": {"Ti": [2.75, 2.75, 2.78, 2.78, 2.82, 2.82], "Al": [2.83, 2.84, 2.88, 2.89, 2.91]}, "guest's Bader charge, e": -3.03, "guest's Bader volume, Å³": 32.5, "guest's moment, μB": 0.0, "relaxation volume, Å³": -3.6, "atoms around the guest (x y z from it, Å)": "Ti -0.01 1.61 2.23; Ti -0.01 1.61 -2.23; Ti -1.46 -0.92 2.18; Ti -1.46 -0.92 -2.18; Ti 1.45 -0.93 2.23; Ti 1.45 -0.93 -2.23; Al 1.46 2.43 0.00; Al -1.48 2.42 0.00; Al 2.88 -0.08 0.00; Al 1.31 -2.58 0.00; Al -2.91 -0.09 0.00"}, "the highest saddle, in r²SCAN": {"on a hop in which": "the guest moves 3.15 Å", "guest's nearest atoms' distances, Å": {"Ti": [2.51, 2.51, 3.0, 3.0, 3.01, 3.01], "Al": [2.51, 2.7]}, "guest's Bader charge, e": -2.69, "guest's Bader volume, Å³": 34.6, "guest's moment, μB": 0.0, "relaxation volume, Å³": -3.0, "atoms around the guest (x y z from it, Å)": "Ti -0.98 0.57 2.24; Al 2.17 -1.26 0.00; Ti -0.97 0.57 -2.25; Al -2.33 1.35 0.00; Ti 0.52 -1.98 2.19; Ti 1.97 0.54 2.19; Ti 0.52 -1.98 -2.20; Ti 1.98 0.54 -2.20; N 0.51 -0.29 3.42; N 0.51 -0.29 -3.43"}, "path": {"about": "Energies here are r²SCAN's with the quicker settings, over form A, which is the lowest with the final ones. These hops can be repeated without end, and each round advances the guest by 2.58 Å along [2 1 0] on average.", "forms": {"A": {"energy, eV": 0.0, "form": "The guest is on a site of Al, 0.09 Å from its centre. Empty site: Al (3.1 Å from the guest)."}}, "hops": [{"from": "A", "to": "A", "in which": "the guest moves 3.15 Å", "top, eV": 1.17}, {"from": "A", "to": "A", "in which": "an atom of Al moves 2.9 Å", "top, eV": 0.85}, {"from": "A", "to": "A", "in which": "an atom of Al moves 2.66 Å", "top, eV": 0.42}]}, "run_times": ["r²SCAN relaxation of the perfect supercell, in our DFT code (128 atoms): 70 s on 16 vCPUs (AMD EPYC).", "r²SCAN single points at the full cutoff, on the fine mesh with a search for lower electronic states, and on the coarse mesh, in our DFT code, 6 runs (127 to 128 atoms): 43 to 110 s each on one H100.", "single points in PBEsol, RPBE, optB86b-vdW, in our DFT code, 4 runs (127 to 128 atoms): 14 to 64 s each on one H100.", "relaxations of a reference crystal or molecule in each functional, in our DFT code, 10 runs (1 to 8 atoms): 6 to 54 s each on 8 vCPUs (AMD EPYC).", "a search for forms and paths with the learned potential PET-OMat-S 1.0, which only proposes structures (127 atoms): 449 s on 8 vCPUs (AMD EPYC).", "a stretch of the search for the lowest path, which is many r²SCAN relaxations and elastic bands, in our DFT code (127 atoms): 302 s on one H100.", "a search for single sites' forms with the learned potential PET-OMat-S 1.0, which only proposes structures, 2 runs (127 to 128 atoms): 71 to 326 s each on 4 vCPUs (AMD EPYC).", "r²SCAN relaxations of one site, in our DFT code, 2 runs (127 to 128 atoms): 142 to 322 s each on 8 vCPUs (AMD EPYC, AMD EPYC 9755)."]}